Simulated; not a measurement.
{"formula": "GdNi7O12", "space_group": "Im-3", "property": "Mössbauer parameters", "of": {"nucleus": "155Gd"}, "method": {"name": "r²SCAN", "program": "dft", "known_error": "In our tests its isomer shifts missed 17 measured ones by 0.02 mm/s on average, of a range of 0.7."}, "notes": ["The parameters are for atoms at rest. Velocities are for the γ ray of 86.5 keV. They are calculated without the U, on the structure and in the magnetic order that r²SCAN+U gave.", "The isomer shift is against a source in SmPd₃, from the density at the nucleus by a straight line that is fitted to the measured shifts of 17 sites. Thirteen of those sites are in closely related silicides, and none is in an oxide.", "The remaining notes are on the crystal's structure and ground state.", "r²SCAN+U can choose the wrong magnetic order, or give one to a crystal that really has none."], "caution": "The crystal's structure or ground state is in some doubt; see the notes after the results.", "values": {"sites": {"Gd": {"isomer_shift_mm_per_s": 0.65, "quadrupole_coupling_mm_per_s": 0}}}, "structure": {"cell": {"a": 7.204}, "sites": [["Gd", "2a", 0, 0, 0], ["Ni", "6b", 0, 0.5, 0.5], ["Ni", "8c", 0.25, 0.25, 0.25], ["O", "24g", 0, 0.1752, 0.3085]], "relaxed_in": "r²SCAN+U (U = 2.4 eV on Ni)", "starting_structure": "a calculated one from the Open Quantum Materials Database"}, "ground_state": {"method": "r²SCAN+U", "program": "dft", "energy_above_hull_meV_per_atom": 64, "magnetic_order": "ferromagnetic", "kind_of_order_is_decided_in_this_method": false}, "notes_on_the_results": {"notes": ["No hyperfine field is given, since in our tests at Eu and Gd its contact part was 3 to 8 times the whole measured field.", "The remaining notes are on the crystal's structure and ground state.", "The magnetic order is undecided, since the lowest states are too close to rank with confidence.", "The Ni ions lie on a symmetry axis and, by a rough count from the net moment, may have their d level partly filled, and no run started from a Jahn–Teller distortion that alternates from ion to ion. So r²SCAN+U could have missed a gap that needs such a distortion, or an order of the orbitals or charges.", "The electrons with a U may settle in several states, and this is the lowest that a search found in this cell.", "The crystal comes out as a metal with its U, which suits insulators: a U favours moments, and an order of charges or orbitals that would open a gap can be missed."]}, "run_times": {"this_property": ["r²SCAN single point (20 atoms, 4×4×4 k-mesh, spin-polarised): 2.9 min on 4 vCPUs (AMD EPYC).", "r²SCAN single point, 2 runs (20 atoms, spin-polarised): 74 s (4×4×4 k-mesh) and 5.4 min (8×8×8 k-mesh) on 16 vCPUs (AMD EPYC).", "r²SCAN single point with electric field gradients, 2 runs (20 atoms, spin-polarised): 4.2 min (8×8×8 k-mesh) and 7.1 min (10×10×10 k-mesh) on 16 vCPUs (AMD EPYC).", "Together these used 5.0 vCPU-hours."]}}